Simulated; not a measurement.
{"formula": "MnPt6Zn", "space_group": "P4/mmm", "property": "relaxed structure and formation energy", "method": {"name": "r²SCAN", "program": "our DFT code", "known_error": "On magnetic metals in our tests, it missed measured formation enthalpies by 0.08 eV per atom and volumes by 2% on average. Its competing phases and elements may have used any of our builds. Put on one zero, their energies agreed within 0.13 meV per atom in nine of ten, but about one magnetic run in fifty ended in another state."}, "notes": ["A learned potential took the relaxation's first steps, and DFT finished it. No distortion of lower symmetry was looked for, except any that an order of spins or orbitals brings, so the crystal may be unstable against one.", "The values with spin–orbit coupling rest on a further run, with no atom moved and the spins started along c. All the others leave it out. In our tests on six compounds, our DFT code and VASP differed by 0.01 eV per atom on average in the coupling's effect on the formation energy.", "The hull is built from a list of measured and predicted phases of these elements, in the same method. Most of those were relaxed by a learned potential and then loosely by DFT, which in a few left the potential's cell as it was.", "In our tests the cohesive energies of 22 transition metals missed by 0.4 eV per atom on average, and a compound carries its elements' errors in proportion.", "The states at the Fermi level are averaged over about 0.1 eV.", "A label such as Pt1 counts that element's sites, in the structure's order.", "The formation energy is relative to antiferromagnetic δ-Mn (lower in r²SCAN than its usual form), fcc Pt and hcp Zn.", "Our list of phases has no other structure of this formula, so none was compared.", "r²SCAN can give a metal moments that are too large, or that the real one lacks, and can choose the wrong order."], "structure": {"cell": {"a": 3.905, "c": 7.785}, "sites": [["Mn", "1a", 0, 0, 0], ["Pt", "1c", 0.5, 0.5, 0], ["Pt", "1d", 0.5, 0.5, 0.5], ["Pt", "4i", 0, 0.5, 0.2507], ["Zn", "1b", 0, 0, 0.5]], "relaxed_in": "r²SCAN", "before_relaxation": {"source": "a calculated one from the Alexandria database", "space_group": "P4/mmm", "cell": {"a": 3.936, "c": 7.833}, "sites": [["Mn", "1a", 0, 0, 0], ["Pt", "1c", 0.5, 0.5, 0], ["Pt", "1d", 0.5, 0.5, 0.5], ["Pt", "4i", 0, 0.5, 0.2491], ["Zn", "1b", 0, 0, 0.5]]}}, "values": {"formation_energy_eV_per_atom": -0.447, "energy_above_hull_meV_per_atom": 0, "cohesive_energy_eV_per_atom": 5.3, "band_gap_eV": 0.0, "states_at_fermi_level_per_eV_per_atom": 0.74, "unenhanced_sommerfeld_coefficient_mJ_per_K2_per_mol_of_atoms": 1.75, "density_g_per_cm3": 18.05, "volume_Å3_per_atom": 14.84, "magnetic_order": "ferromagnetic", "kind_of_order_is_decided_in_this_method": true, "net_moment_μB_per_formula_unit": 4.33, "formation_energy_with_spin_orbit_eV_per_atom": -0.422, "band_gap_with_spin_orbit_eV": 0.0, "states_at_fermi_level_with_spin_orbit_per_eV_per_atom": 0.73, "dimensions_of_bonding": 3, "is_polar": false, "nearest_neighbours_Å": {"Pt–Pt": 2.75, "Pt–Zn": 2.75, "Mn–Pt": 2.76}, "neighbours": {"Mn": "12 Pt at 2.76 Å [cuboctahedron]", "Pt1": "8 Pt at 2.76 Å and 4 Mn at 2.76 Å [cuboctahedron]", "Pt2": "8 Pt at 2.75 Å and 4 Zn at 2.76 Å [cuboctahedron]", "Pt3": "8 Pt (2 at 2.75 and 6 at 2.76 Å), 2 Zn at 2.75 Å and 2 Mn at 2.76 Å [cuboctahedron]", "Zn": "12 Pt (8 at 2.75 and 4 at 2.76 Å) [cuboctahedron]"}, "shortest_distances_of_other_pairs_Å": {"Mn–Zn": 3.89, "Mn–Mn": 3.91, "Zn–Zn": 3.91}, "lowest_mixture_of_other_formulas": [{"formula": "MnPt9Zn2", "space_group": "P4/mmm", "share_of_atoms": 0.5, "formation_energy_eV_per_atom": -0.419, "structure_is_from": "Alexandria"}, {"formula": "Mn2Pt9Zn", "space_group": "P4/mmm", "share_of_atoms": 0.5, "formation_energy_eV_per_atom": -0.47, "structure_is_from": "Alexandria"}], "energy_above_that_mixture_meV_per_atom": -3}, "notes_on_the_results": {"notes": ["The relaxed crystal is itself among the listed phases, one from Alexandria."]}, "run_times": {"relaxation_and_ground_state": ["The learned potential PET-OMat, first guess at the structure, which DFT may not use (8 atoms): 9 s on 4 vCPUs (AMD EPYC).", "Our DFT code, r²SCAN single point, 9 runs (spin-polarised): from 10 s (8 atoms, 64 k-points) to 38 s (16 atoms, 196 k-points, light settings) on 4 vCPUs (AMD EPYC), summing to 3.8 min.", "Our DFT code, r²SCAN single point, 4 runs (spin-polarised): from 13 s (16 atoms, 192 k-points, light settings) to 27 s (16 atoms, 392 k-points) on 16 vCPUs (AMD EPYC), summing to 83 s.", "Our DFT code, r²SCAN relaxation, 2 runs (8 atoms, spin-polarised): 10 s (300 k-points, 5 steps) and 16 s (810 k-points, 6 steps) on 16 vCPUs (AMD EPYC).", "Our DFT code, r²SCAN single point with band energies (8 atoms, 810 k-points, bands at 175 k-points, spin-polarised): 12 s on 16 vCPUs (AMD EPYC).", "Our DFT code, r²SCAN single point with density of states (8 atoms, 144 k-points, 1,152-point k-mesh for the density of states, spin-polarised): 23 s on 4 vCPUs (AMD EPYC).", "Our DFT code, r²SCAN+SOC single point with density of states (8 atoms, 144 k-points, 1,152-point k-mesh for the density of states): 25 s on 16 vCPUs (AMD EPYC).", "Together these used 56 vCPU-minutes."]}}